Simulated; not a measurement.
{"material": "TaNi₃ on CdTe(110)", "family": "metallic compounds on III–V and II–VI semiconductors", "design": {"semiconductor": "CdTe", "face": "(110)", "contact": "TaNi3"}, "name": "TaNi₃ on CdTe(110)", "semiconductor": "CdTe", "semiconductor_face": "(110)", "contact": "TaNi3", "contact_structure": "relaxed from COD 1522612", "contact_space_group": "I4/mmm", "spin": "none, so any magnetic order is left out", "terminating_element": null, "segregated_element": null, "method": "Periodic cells of alternating semiconductor and contact, each with two interfaces and its own orientation of the contact, which takes the strain. The learned potential PET-MAD chose each cell's endings and arrangement. Our DFT code then relaxed all but the semiconductor's middle in r²SCAN (PAW, 480 eV). A barrier joins r²SCAN's Fermi level to the bulk's HSE06 band edges through the electrostatic potential in that middle, with spin–orbit coupling in the valence edge. It and the interface energy are means of the cell's two interfaces. The interface energy is against the bulk semiconductor and the strained contact, whose strain energy is the learned potential's, at the chemical potentials given, which are in the middle of any range that is left free, and against the pure element for any added atoms. That with no reservoir has each cell at the potentials that favour it least, of those that the two crystals allow. A relaxation has settled once its forces are under 0.12 eV/Å and the next step promises under 0.03 eV, or once they are under 0.35 eV/Å and two steps have gained under 0.03 eV.", "check_against_measurements": {"summary": "This method failed its comparison with measurements on such contacts. Against 47 published barriers of cleanly laid contacts on III–V crystals, nearly all pure metals and two on an antimony-covered face, it was 0.30 eV off (root mean square), and 0.19 eV too low on average. The difference between two contacts on one crystal was 0.22 eV off, which is worse than the 0.17 eV of predicting none, though the difference between two semiconductors under one metal did beat that. These compounds, the ordered alloys and interface energies are unchecked. So these values are this method's, and aren't known to be a real contact's.", "properties": {}}, "notes": ["with one cell, the barrier is that of the arrangement found, and another search could give a different one", "every interface is clean and at 0 K; the search lets the outer 3 to 4 Å of each crystal mix, which for a reactive metal can take up most or all of the contact, as that may be only 11 Å thick", "the search is short and can miss the lowest arrangement, and the barriers have no image lowering or band bending", "the k-mesh is shifted to leave out the zone's centre, so states at a band's very edge aren't sampled; a negative barrier means that the Fermi level lies in the band, and its size is rough", "VASP supplied the band edges' small steps from the k-mesh to the true extrema, and the spin–orbit shift", "the comparison with measurements above has no II–VI crystal; in a separate one, electron barriers on ZnS, ZnTe and CdTe were nearly 0.4 eV too low"], "caution": "Some of these results are doubtful; see the notes after them.", "electron_barrier_eV": -0.06, "hole_barrier_eV": 1.3, "hse06_band_gap_eV": 1.24, "interface_energy_J_per_m2": 1.42, "interface_energy_with_no_reservoir_J_per_m2": 1.69, "values_are": "means over the cells", "cells_without_a_result": 0, "barrier_standard_error_eV": 0.14, "barrier_standard_error_is": "from the 0.14 eV by which such a contact's cells usually scatter", "chemical_potentials_against_the_elements_eV": {"Cd": -0.57, "Te": -0.57, "Ta": -0.68, "Ni": -0.23}, "cells": [{"contact_face": "(101)", "contact_strains_percent": [5.2, -2.5], "area_angstrom2": 91.3, "formula": "Cd33Ni83Ta24Te34", "electron_barrier_eV": -0.06, "hole_barrier_eV": 1.3, "interface_energy_J_per_m2": 1.42, "k_mesh": [4, 2, 1], "largest_force_eV_per_angstrom": 0.064, "relaxation_settled": true, "thickest_mixed_layer_angstrom": 0.0, "contact_atoms": 107, "contact_atoms_over_3.6_angstrom_from_the_semiconductors": 70, "structure_from_the_learned_potential": {"lattice_angstrom": [[4.639, 6.561, 0.0], [-9.278, 6.561, 0.0], [2.55, 2.694, 39.527]], "species": ["Ni", "Ni", "Ni", "Ni", "Ni", "Ni", "Ta", "Ta", "Ta", "Ta", "Ta", "Ta", "Ni", "Ni", "Ni", "Ni", "Ni", "Ni", "Ni", "Ni", "Ni", "Ni", "Ni", "Ni", "Ni", "Ni", "Ni", "Ni", "Ni", "Ni", "Te", "Te", "Te", "Cd", "Cd", "Cd", "Te", "Te", "Cd", "Te", "Cd", "Cd", "Te", "Te", "Te", "Cd", "Cd", "Cd", "Te", "Te", "Te", "Cd", "Cd", "Cd", "Te", "Te", "Te", "Cd", "Cd", "Cd", "Te", "Te", "Te", "Cd", "Cd", "Cd", "Te", "Te", "Te", "Cd", "Cd", "Cd", "Te", "Te", "Te", "Cd", "Cd", "Cd", "Te", "Te", "Te", "Cd", "Cd", "Cd", "Cd", "Cd", "Cd", "Te", "Te", "Te", "Te", "Cd", "Cd", "Te", "Te", "Te", "Cd", "Ni", "Ni", "Ni", "Ni", "Ni", "Ni", "Ni", "Ni", "Ni", "Ni", "Ni", "Ta", "Ta", "Ta", "Ta", "Ta", "Ta", "Ni", "Ni", "Ni", "Ni", "Ni", "Ni", "Ni", "Ni", "Ni", "Ni", "Ni", "Ni", "Ni", "Ni", "Ni", "Ni", "Ni", "Ni", "Ta", "Ta", "Ta", "Ta", "Ta", "Ta", "Ni", "Ni", "Ni", "Ni", "Ni", "Ni", "Ni", "Ni", "Ni", "Ni", "Ni", "Ni", "Ni", "Ni", "Ni", "Ni", "Ni", "Ni", "Ta", "Ta", "Ta", "Ta", "Ta", "Ta", "Ni", "Ni", "Ni", "Ni", "Ni", "Ni", "Ni", "Ni", "Ni", "Ni", "Ni", "Ni"], "cartesian_positions_angstrom": [[1.716, 2.458, -16.068], [2.488, 6.836, -16.051], [-1.383, 4.651, -16.045], [-0.606, 9.021, -16.052], [-4.469, 6.83, -16.052], [-3.69, 11.205, -16.038], [1.095, 4.877, -15.237], [0.342, 0.494, -15.235], [-1.994, 7.069, -15.234], [-5.081, 9.228, -15.236], [-2.778, 2.675, -15.22], [-5.866, 4.869, -15.213], [3.568, 5.088, -14.496], [-0.3, 2.886, -14.481], [-3.388, 5.091, -14.471], [-6.482, 7.278, -14.459], [0.477, 7.275, -14.452], [-2.592, 9.459, -14.445], [2.178, 3.107, -13.69], [-0.137, 9.673, -13.659], [2.946, 7.504, -13.654], [-0.845, 5.335, -13.622], [-4.003, 7.549, -13.634], [-3.174, 11.904, -13.605], [-4.577, 9.952, -12.98], [-2.257, 3.4, -12.927], [-5.403, 5.56, -12.914], [-1.58, 7.641, -12.916], [0.755, 1.121, -12.902], [1.586, 5.504, -12.894], [0.193, 3.499, -12.026], [4.012, 5.652, -11.975], [-3.072, 5.648, -11.956], [0.911, 7.948, -11.936], [-6.012, 7.995, -11.927], [-2.108, 10.062, -11.865], [-2.334, 8.469, -9.354], [-2.363, 1.823, -9.361], [-4.463, 6.543, -9.309], [-6.911, 8.038, -9.224], [-0.116, 0.101, -9.207], [-0.048, 6.991, -8.705], [-4.621, 4.95, -6.994], [-4.673, 11.503, -6.987], [0.016, 4.858, -6.952], [-2.336, 9.902, -6.899], [-6.894, 9.789, -6.966], [-2.359, 3.295, -6.902], [-2.32, 8.201, -4.639], [-6.959, 8.201, -4.639], [-2.32, 1.64, -4.639], [-4.639, 6.561, -4.639], [-9.278, 6.561, -4.639], [0.0, 6.561, -4.639], [-4.639, 4.92, -2.32], [-4.639, 11.481, -2.32], [0.0, 4.92, -2.32], [-2.32, 9.841, -2.32], [-6.959, 9.841, -2.32], [-2.32, 3.28, -2.32], [-2.32, 8.201, 0.0], [-6.959, 8.201, 0.0], [-2.32, 1.64, 0.0], [-4.639, 6.561, 0.0], [-9.278, 6.561, 0.0], [0.0, 6.561, 0.0], [-4.639, 4.92, 2.32], [-4.639, 11.481, 2.32], [0.0, 4.92, 2.32], [-2.32, 9.841, 2.32], [-6.959, 9.841, 2.32], [-2.32, 3.28, 2.32], [-2.32, 8.201, 4.639], [-6.959, 8.201, 4.639], [-2.32, 1.64, 4.639], [-4.639, 6.561, 4.639], [-9.278, 6.561, 4.639], [0.0, 6.561, 4.639], [-4.651, 4.861, 6.924], [-4.606, 11.534, 6.987], [-0.013, 4.87, 6.963], [-2.356, 9.818, 6.955], [-6.885, 9.863, 6.933], [-2.337, 3.271, 6.931], [-0.244, 6.817, 8.945], [0.126, 0.259, 9.091], [-4.597, 6.502, 9.172], [2.252, 8.116, 9.232], [-6.791, 8.311, 9.296], [-2.487, 8.399, 9.413], [-5.195, 4.848, 11.621], [-5.27, 8.54, 11.886], [-2.712, 1.963, 11.99], [-1.648, 6.006, 12.03], [1.291, 4.034, 12.099], [-4.303, 12.838, 12.1], [-2.305, 9.081, 12.583], [-5.613, 10.934, 13.14], [-0.12, 2.133, 13.148], [-3.208, 4.368, 13.128], [-6.424, 6.521, 13.135], [0.632, 6.458, 13.158], [-3.852, 6.86, 13.808], [3.071, 6.792, 13.945], [-0.75, 4.49, 13.947], [-6.969, 8.966, 13.971], [0.086, 8.92, 13.97], [-3.205, 11.2, 13.975], [-5.251, 4.81, 14.628], [-1.376, 6.979, 14.693], [-4.53, 9.192, 14.703], [-2.15, 2.594, 14.749], [1.716, 4.813, 14.797], [-8.368, 7.026, 14.791], [-2.007, 9.413, 15.424], [-5.872, 7.211, 15.485], [-2.784, 5.03, 15.505], [1.092, 7.192, 15.54], [0.306, 2.844, 15.572], [-5.131, 11.59, 15.572], [-3.394, 7.442, 16.235], [-7.249, 5.244, 16.288], [-0.324, 5.254, 16.309], [-4.181, 3.083, 16.295], [-6.485, 9.61, 16.333], [-1.089, 0.868, 16.344], [-1.691, 3.309, 17.126], [-0.915, 7.687, 17.082], [-4.775, 5.492, 17.057], [-3.993, 9.855, 17.082], [-7.858, 7.679, 17.144], [2.182, 5.493, 17.164], [1.557, 7.917, 17.923], [-2.307, 5.73, 17.897], [-1.522, 10.091, 17.881], [-5.372, 7.893, 17.901], [-4.6, 12.272, 17.93], [0.793, 3.535, 17.941], [-0.589, 1.572, 18.714], [0.175, 5.954, 18.705], [-3.689, 3.77, 18.692], [-2.905, 8.131, 18.677], [-6.759, 5.939, 18.695], [-5.99, 10.311, 18.705], [-1.201, 4.005, 19.504], [-0.428, 8.376, 19.492], [-4.285, 6.182, 19.49], [-3.504, 10.547, 19.49], [-7.367, 8.368, 19.51], [2.673, 6.189, 19.516], [-2.574, 2.055, 20.308], [-1.802, 6.425, 20.3], [-5.664, 4.233, 20.29], [-4.882, 8.603, 20.298], [-8.748, 6.421, 20.311], [1.297, 4.24, 20.314], [0.675, 6.653, 21.101], [-3.189, 4.464, 21.095], [-2.409, 8.83, 21.091], [-6.271, 6.644, 21.099], [-5.501, 11.018, 21.094], [-0.091, 2.275, 21.1], [3.164, 6.882, 21.891], [-0.703, 4.694, 21.89], [0.07, 9.068, 21.888], [-3.793, 6.878, 21.891], [-3.015, 11.246, 21.88], [-6.88, 9.062, 21.893], [-2.08, 2.749, 22.698], [-1.307, 7.121, 22.701], [-5.168, 4.932, 22.691], [-4.392, 9.303, 22.69], [-8.261, 7.118, 22.694], [1.787, 4.932, 22.698]]}, "structure_relaxed_in_r2scan": {"lattice_angstrom": [[4.639, 6.561, 0.0], [-9.278, 6.561, 0.0], [2.555, 2.699, 39.513]], "species": ["Ni", "Ni", "Ni", "Ni", "Ni", "Ni", "Ta", "Ta", "Ta", "Ta", "Ta", "Ta", "Ni", "Ni", "Ni", "Ni", "Ni", "Ni", "Ni", "Ni", "Ni", "Ni", "Ni", "Ni", "Ni", "Ni", "Ni", "Ni", "Ni", "Ni", "Te", "Te", "Te", "Cd", "Cd", "Cd", "Te", "Te", "Cd", "Te", "Cd", "Cd", "Te", "Te", "Te", "Cd", "Cd", "Cd", "Te", "Te", "Te", "Cd", "Cd", "Cd", "Te", "Te", "Te", "Cd", "Cd", "Cd", "Te", "Te", "Te", "Cd", "Cd", "Cd", "Te", "Te", "Te", "Cd", "Cd", "Cd", "Te", "Te", "Te", "Cd", "Cd", "Cd", "Te", "Te", "Te", "Cd", "Cd", "Cd", "Cd", "Cd", "Cd", "Te", "Te", "Te", "Te", "Cd", "Cd", "Te", "Te", "Te", "Cd", "Ni", "Ni", "Ni", "Ni", "Ni", "Ni", "Ni", "Ni", "Ni", "Ni", "Ni", "Ta", "Ta", "Ta", "Ta", "Ta", "Ta", "Ni", "Ni", "Ni", "Ni", "Ni", "Ni", "Ni", "Ni", "Ni", "Ni", "Ni", "Ni", "Ni", "Ni", "Ni", "Ni", "Ni", "Ni", "Ta", "Ta", "Ta", "Ta", "Ta", "Ta", "Ni", "Ni", "Ni", "Ni", "Ni", "Ni", "Ni", "Ni", "Ni", "Ni", "Ni", "Ni", "Ni", "Ni", "Ni", "Ni", "Ni", "Ni", "Ta", "Ta", "Ta", "Ta", "Ta", "Ta", "Ni", "Ni", "Ni", "Ni", "Ni", "Ni", "Ni", "Ni", "Ni", "Ni", "Ni", "Ni"], "cartesian_positions_angstrom": [[1.717, 2.457, -16.064], [2.485, 6.835, -16.056], [-1.389, 4.652, -16.039], [-0.606, 9.027, -16.047], [-4.473, 6.833, -16.048], [-3.683, 11.202, -16.034], [1.095, 4.874, -15.222], [0.342, 0.491, -15.214], [-1.999, 7.071, -15.204], [-5.083, 9.226, -15.225], [-2.781, 2.665, -15.218], [-5.868, 4.869, -15.189], [3.559, 5.078, -14.497], [-0.316, 2.873, -14.48], [-3.41, 5.078, -14.467], [-6.491, 7.275, -14.454], [0.478, 7.27, -14.454], [-2.591, 9.453, -14.433], [2.179, 3.1, -13.708], [-0.152, 9.648, -13.668], [2.935, 7.488, -13.674], [-0.836, 5.349, -13.657], [-4.006, 7.554, -13.654], [-3.159, 11.905, -13.616], [-4.547, 9.972, -12.96], [-2.242, 3.422, -12.926], [-5.357, 5.587, -12.869], [-1.581, 7.666, -12.872], [0.757, 1.102, -12.877], [1.593, 5.522, -12.863], [0.196, 3.479, -12.04], [3.992, 5.622, -11.952], [-3.016, 5.654, -11.979], [0.947, 7.965, -11.946], [-6.004, 8.027, -11.934], [-2.08, 10.129, -11.86], [-2.339, 8.436, -9.378], [-2.365, 1.809, -9.312], [-4.529, 6.496, -9.431], [-6.929, 8.037, -9.205], [-0.114, 0.092, -9.214], [-0.056, 6.985, -8.726], [-4.628, 4.973, -7.0], [-4.66, 11.489, -6.961], [0.01, 4.865, -6.937], [-2.315, 9.887, -6.945], [-6.902, 9.793, -6.992], [-2.375, 3.31, -6.917], [-2.32, 8.201, -4.639], [-6.959, 8.201, -4.639], [-2.32, 1.64, -4.639], [-4.639, 6.561, -4.639], [-9.278, 6.561, -4.639], [0.0, 6.561, -4.639], [-4.639, 4.92, -2.32], [-4.639, 11.481, -2.32], [0.0, 4.92, -2.32], [-2.32, 9.841, -2.32], [-6.959, 9.841, -2.32], [-2.32, 3.28, -2.32], [-2.32, 8.201, 0.0], [-6.959, 8.201, 0.0], [-2.32, 1.64, 0.0], [-4.639, 6.561, 0.0], [-9.278, 6.561, 0.0], [0.0, 6.561, 0.0], [-4.639, 4.92, 2.32], [-4.639, 11.481, 2.32], [0.0, 4.92, 2.32], [-2.32, 9.841, 2.32], [-6.959, 9.841, 2.32], [-2.32, 3.28, 2.32], [-2.32, 8.201, 4.639], [-6.959, 8.201, 4.639], [-2.32, 1.64, 4.639], [-4.639, 6.561, 4.639], [-9.278, 6.561, 4.639], [0.0, 6.561, 4.639], [-4.633, 4.881, 6.9], [-4.608, 11.546, 6.978], [-0.008, 4.872, 6.954], [-2.342, 9.839, 6.966], [-6.884, 9.861, 6.96], [-2.339, 3.27, 6.959], [-0.224, 6.802, 8.979], [0.148, 0.239, 9.151], [-4.538, 6.515, 9.192], [2.266, 8.113, 9.246], [-6.766, 8.304, 9.284], [-2.435, 8.429, 9.4], [-5.138, 4.947, 11.536], [-5.243, 8.525, 11.906], [-2.724, 1.97, 12.005], [-1.669, 5.992, 12.044], [1.253, 3.98, 12.13], [-4.326, 12.798, 12.118], [-2.286, 9.112, 12.603], [-5.631, 10.908, 13.164], [-0.141, 2.102, 13.168], [-3.222, 4.338, 13.126], [-6.436, 6.494, 13.136], [0.62, 6.46, 13.173], [-3.862, 6.811, 13.82], [3.07, 6.762, 13.942], [-0.764, 4.461, 13.902], [-6.99, 8.968, 13.982], [0.062, 8.916, 14.001], [-3.227, 11.172, 13.988], [-5.277, 4.79, 14.618], [-1.382, 6.971, 14.707], [-4.533, 9.158, 14.698], [-2.166, 2.563, 14.754], [1.702, 4.81, 14.818], [-8.374, 7.012, 14.798], [-2.025, 9.398, 15.434], [-5.885, 7.199, 15.484], [-2.785, 5.013, 15.495], [1.084, 7.18, 15.552], [0.292, 2.836, 15.576], [-5.143, 11.582, 15.577], [-3.403, 7.424, 16.234], [-7.253, 5.242, 16.301], [-0.34, 5.242, 16.303], [-4.176, 3.085, 16.315], [-6.486, 9.6, 16.334], [-1.093, 0.857, 16.354], [-1.695, 3.303, 17.136], [-0.918, 7.676, 17.083], [-4.785, 5.484, 17.047], [-4.0, 9.848, 17.087], [-7.866, 7.671, 17.144], [2.174, 5.487, 17.167], [1.556, 7.918, 17.929], [-2.312, 5.726, 17.89], [-1.522, 10.09, 17.877], [-5.37, 7.893, 17.898], [-4.6, 12.269, 17.936], [0.79, 3.532, 17.943], [-0.59, 1.571, 18.716], [0.171, 5.956, 18.699], [-3.692, 3.772, 18.695], [-2.905, 8.13, 18.675], [-6.757, 5.938, 18.692], [-5.992, 10.309, 18.704], [-1.2, 4.009, 19.498], [-0.426, 8.379, 19.488], [-4.285, 6.183, 19.477], [-3.501, 10.546, 19.482], [-7.362, 8.37, 19.504], [2.674, 6.193, 19.515], [-2.576, 2.058, 20.308], [-1.801, 6.428, 20.29], [-5.662, 4.234, 20.282], [-4.881, 8.601, 20.294], [-8.744, 6.424, 20.306], [1.299, 4.243, 20.307], [0.677, 6.658, 21.106], [-3.186, 4.47, 21.094], [-2.406, 8.834, 21.091], [-6.267, 6.647, 21.103], [-5.496, 11.02, 21.092], [-0.087, 2.279, 21.099], [3.167, 6.887, 21.879], [-0.705, 4.696, 21.869], [0.069, 9.077, 21.881], [-3.788, 6.881, 21.879], [-3.012, 11.25, 21.86], [-6.876, 9.064, 21.881], [-2.071, 2.764, 22.695], [-1.299, 7.135, 22.69], [-5.156, 4.945, 22.687], [-4.379, 9.32, 22.685], [-8.253, 7.126, 22.687], [1.798, 4.943, 22.685]]}}], "notes_on_the_results": {"notes": ["at electron barriers under 0.12 eV the Fermi level is inside r²SCAN's own conduction band, whose electrons may hold the barrier up", "the search could add or remove atoms at the chemical potentials given, as if from a reservoir, and the interface energy includes what that gained; had the two crystals been their only source, with pure elements left over, the same cells would give 1.69 J/m², or less if those elements reacted in turn", "the calculated gap is 0.2 to 0.4 eV narrower than the measured one"]}, "run_times": ["structure search with the learned potential PET-MAD, 4 runs (161 to 187 atoms): 777 to 1,300 s each on 16 vCPUs (AMD EPYC).", "r²SCAN relaxation in our DFT code (174 atoms): 395 s on 16 vCPUs (AMD EPYC).", "r²SCAN single point in our DFT code (174 atoms): 657 s on 60 vCPUs (AMD EPYC)."]}